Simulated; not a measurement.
{"formula": "CsTl2Mn3Cl9", "space_group": "R-3m", "property": "electric field gradients and quadrupole couplings", "method": {"name": "r²SCAN+U+rVV10 (U = 1.7 eV on Mn)", "program": "dft", "known_error": "In our tests on 74 crystals, none a known magnet or with a U, 83 quadrupole couplings lay typically 10% from the measured ones, but small ones can be far off, and in four salts with nearly degenerate d orbitals Fe's Mössbauer splittings were mostly 1.6 to 3 times too large."}, "notes": ["The gradients are for atoms at rest. Vzz is the tensor's principal value of largest size. A coupling is the size of eQVzz/h, for the isotope's tabulated quadrupole moment Q (Stone, IAEA, INDC(NDS)-0833, 2021). A site's number counts its element's sites in the structure's order.", "Spin–orbit coupling is left out, which can move the gradients at and beside Tl. In our tests it moved some heavy elements' by next to nothing, and Bi's in Bi₂Se₃ by over half.", "We haven't compared a gradient at Tl with measurement, so the known error doesn't cover it.", "The gradients are those of the magnetic state, whose order, uneven filling of the orbitals or slight distortion can give a site a gradient or an asymmetry that the structure's symmetry forbids. Where it makes a site's atoms differ, the largest is given. An NQR line leaves out the hyperfine field of that order, which would split it.", "The remaining notes are on the crystal's structure and ground state.", "In our tests on five chlorides and bromides, the gap in r²SCAN with a U was up to 1.5 eV too narrow.", "With spin–orbit coupling a gap in r²SCAN+U+rVV10 is usually too narrow, so it needn't be nearer the real one than the gap without.", "r²SCAN+U+rVV10 can choose the wrong magnetic order, or give one to a crystal that really has none."], "caution": "The crystal's structure or ground state is in some doubt; see the notes after the results.", "structure": {"cell": {"a": 7.066, "c": 26.971}, "sites": [["Cs", "3a", 0, 0, 0], ["Tl", "6c", 0, 0, 0.2206], ["Mn", "3b", 0, 0, 0.5], ["Mn", "6c", 0, 0, 0.386], ["Cl", "9e", 0.5, 0, 0], ["Cl", "18h", 0.1642, 0.8358, 0.5561]], "relaxed_in": "r²SCAN+U+rVV10 (U = 1.7 eV on Mn)", "starting_structure": "a calculated one, made by putting other elements into a structure from the Materials Project or the Crystallography Open Database and relaxing it with the learned potential PET-OMat"}, "values": {"sites": {"Cs": {"Vzz_1e21_V_per_m2": 2.01, "asymmetry": 0.0, "isotope": "133Cs", "quadrupole_coupling_size_MHz": 0.167, "highest_NQR_line_MHz": 0.036}, "Tl": {"Vzz_1e21_V_per_m2": 2.79, "asymmetry": 0.0}, "Mn1": {"Vzz_1e21_V_per_m2": -0.3, "asymmetry": 0.0, "isotope": "55Mn", "quadrupole_coupling_size_MHz": 2.39, "highest_NQR_line_MHz": 0.717}, "Mn2": {"Vzz_1e21_V_per_m2": -0.23, "asymmetry": 0.0, "isotope": "55Mn", "quadrupole_coupling_size_MHz": 1.86, "highest_NQR_line_MHz": 0.558}, "Cl1": {"Vzz_1e21_V_per_m2": 9.31, "asymmetry": 0.18, "Vzz_axis": "towards a neighbouring Mn", "isotope": "35Cl", "quadrupole_coupling_size_MHz": 18.4, "highest_NQR_line_MHz": 9.24}, "Cl2": {"Vzz_1e21_V_per_m2": -4.16, "asymmetry": 0.62, "Vzz_axis": "at right angles to c", "isotope": "35Cl", "quadrupole_coupling_size_MHz": 8.23, "highest_NQR_line_MHz": 4.37}}}, "ground_state": {"method": "r²SCAN+U+rVV10", "program": "dft", "energy_above_hull_meV_per_atom": 20, "magnetic_order": "antiferromagnetic"}, "notes_on_the_results": {"notes": ["By Löwdin's projections, Cl1's p orbital along the axis of Vzz holds 1.80 electrons, and the two across it 1.89 each on average; Cl2's p orbital along the axis of Vzz holds 1.89 electrons, and the two across it 1.84 each on average. These counts move charge from anions to cations, so they compare only between sites with like neighbours, and to about 0.03 electron. In our tests an imbalance of under 0.2 electron followed the gradient poorly.", "The remaining notes are on the crystal's structure and ground state.", "The ground state's band edges weren't searched for again with spin–orbit coupling, so its gap with that may be too wide."]}, "run_times": {"this_property": ["r²SCAN+U+rVV10 single point with electric field gradients (30 atoms, 64 k-points, spin-polarised): 24 s on 16 vCPUs (AMD EPYC).", "r²SCAN+U+rVV10 single point (30 atoms, 64 k-points, spin-polarised): 35 s on 16 vCPUs (AMD EPYC).", "Together these used 16 vCPU-minutes."]}}